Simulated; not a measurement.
{"formula": "SrAu2Si2", "space_group": "I4/mmm", "property": "optical response and colour of a metal", "method": {"name": "r²SCAN", "program": "dft", "known_error": "In our tests on 21 metals, its reflectance near 633 nm missed the measured one by 4 percentage points in the median, but by 19 to 28 in copper, TiN and AuAl₂, and in an earlier test by 38 in VN."}, "notes": ["The spectrum is that of independent particles, without local fields or spin–orbit coupling. The free electrons' damping isn't calculated, but taken as 0.1 eV. The transitions between bands are smeared by 0.1 eV, and their lifetimes, which would smooth peaks and dips, are left out.", "A reflectance is a flat surface's at normal incidence, and the colour is that of its mirror reflection in daylight. They and ε are means over polarisations. The film is free-standing and has that mean ε, and the sunlight is AM1.5G. The sphere is far smaller than the wavelength, and a value for a range is a mean over photon energy. The dip is the lowest clear local minimum from 390 to 750 nm, and its place is only rough.", "r²SCAN puts the filled d bands of Au too high, so any transitions from them begin too low, in a true metal by some tenths of an eV.", "The lowest plasmon is taken as the first energy at which ε₁ rises through zero with an ε₂ under 2, or under 5 if that zero is sharp. The strongest peak of energy loss can lie far higher. Over 8 eV ε₁ often grazes zero, so the plasmon can be many eV wide, and another zero could have counted. Its energy hasn't been tested against measurement."], "caution": "The crystal's structure or ground state is in some doubt; see the notes after the results.", "structure": {"cell": {"a": 4.435, "c": 10.091}, "sites": [["Sr", "2a", 0, 0, 0], ["Au", "4d", 0, 0.5, 0.25], ["Si", "4e", 0, 0, 0.3823]], "relaxed_in": "r²SCAN", "starting_structure": "a calculated one from the Materials Project"}, "values": {"unscreened_plasma_energy_of_free_electrons_eV": 5.7, "least_unscreened_plasma_energy_over_polarisations_eV": 5.44, "polarisation_of_plasmon_and_onset": "along c", "lowest_plasmon_eV": 14.46, "interband_onset_eV": null, "reflectance_percent": {"450 nm": 48, "550 nm": 41, "633 nm": 47, "650 nm": 48}, "permittivity_at_633_nm": {"ε1": 1.9, "ε2": 11}, "dip_in_reflectance": {"wavelength_nm": 560, "reflectance_percent": 40}, "interband_ε2": {"0.5 eV": 14, "0.75 eV": 23, "1 eV": 19, "1.25 eV": 12, "1.5 eV": 11, "2 eV": 11, "3 eV": 15, "5 eV": 5.5}, "colour_CIELAB": {"L*": 72, "a*": 3, "b*": -5, "C*": 6}, "sunlight_absorbed_by_an_opaque_piece_percent": 43, "daylight_through_a_10_nm_film_percent": 34, "width_of_hyperbolic_range_eV": 0.0, "absorption_of_a_small_sphere_in_water_um2_per_um3": {"400 to 700 nm": 17, "700 to 1350 nm": 8.4}, "mean_interband_ε2_from_800_to_2500_nm": 17}, "ground_state": {"method": "r²SCAN", "program": "dft", "energy_above_hull_meV_per_atom": 7, "magnetic_order": "none"}, "notes_on_the_results": {"notes": ["The free electrons' plasma energy is 5.70 eV (5.4 across c and 6.2 along c). The plasmon is given for light polarised along c, where the crystal conducts best. That polarisation's ε₁ first rises through zero at 2.22 eV, but with an ε₂ of 7.9 that is too damped to count as a plasmon. The lowest zero that is sharp, or has little loss, is the plasmon at 14.46 eV.", "Up to 8 eV, the mean ε₂ of the transitions between bands has local peaks of 24 at 0.8 eV and 16 at 2.6 eV. For light polarised along c, the ε₂ of the transitions between bands is already over 1 at 0.3 eV, the lowest energy that is looked at, so no onset is given. A clear window, in which it stays under 1 just above the plasmon, is looked for only where the plasmon lies under 5 eV.", "At 633 nm, by axis, ε is 5.4 + 13i across c and −5.0 + 7.4i along c. Depending on the polarisation, it reflects 42% across c and 56% along c, a contrast of 14 points.", "Between 0.5 and 5 eV, a small sphere of it in water absorbs with its most prominent peak at 2.07 eV, where its cross-section for each volume is 18 μm² per μm³ and ε is −2.8 + 7.2i for the polarisation that absorbs most. By 5 eV that cross-section has risen further, to 72. The sphere's plasmon needs ε₁ near −3.5 and a small ε₂.", "From 5.52 eV to 6.48 eV, ε₁ is negative for one polarisation and positive for another, and that is the widest of several such stretches. But to count as hyperbolic it has to be larger in size than ε₂ in both, and no such range is 0.05 eV wide. Within that stretch it comes nearest at 5.95 eV, where ε is −0.87 + 5.6i across c and 0.74 + 4.7i along c.", "The remaining notes are on the crystal's structure and ground state.", "Learned potentials relaxed some other structures of this formula and put them higher, and DFT didn't calculate them, so one may still be lower."]}, "run_times": {"this_property": ["r²SCAN single point with independent-particle optics (5 atoms, 600 k-points, 35 empty bands): 2.5 min on 4 vCPUs (AMD EPYC)."]}}